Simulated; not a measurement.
{"formula": "Mg12InGa6", "space_group": "R-3", "property": "electric field gradients and quadrupole couplings", "method": {"name": "r²SCAN", "program": "dft", "known_error": "In our tests on 74 crystals, 83 quadrupole couplings of various elements lay typically 10% from the measured ones, and within 25% four times in five, though small ones can be far off."}, "notes": ["The gradients are for atoms at rest. Vzz is the tensor's principal value of largest size. A coupling is the size of eQVzz/h, for the isotope's tabulated quadrupole moment Q (Stone, IAEA, INDC(NDS)-0833, 2021). A site's number counts its element's sites in the structure's order.", "Spin–orbit coupling is left out, which can move the gradients at and beside In. In our tests it moved some heavy elements' by next to nothing, and Bi's in Bi₂Se₃ by over half."], "caution": "Some of these results are doubtful; see the notes after them.", "values": {"sites": {"Mg1": {"Vzz_1e21_V_per_m2": 0.25, "asymmetry": 0.65, "isotope": "25Mg", "quadrupole_coupling_size_MHz": 1.22, "highest_NQR_line_MHz": 0.342}, "Mg2": {"Vzz_1e21_V_per_m2": 0.42, "asymmetry": 0.59, "isotope": "25Mg", "quadrupole_coupling_size_MHz": 2.02, "highest_NQR_line_MHz": 0.572}, "In": {"Vzz_1e21_V_per_m2": null}, "Ga": {"Vzz_1e21_V_per_m2": 3.06, "asymmetry": 0.74, "Vzz_axis": "at 78° to its shortest bond (to Mg)", "isotope": "69Ga", "quadrupole_coupling_size_MHz": 12.6, "highest_NQR_line_MHz": 6.88}}}, "structure": {"cell": {"a": 13.203, "c": 7.549}, "sites": [["Mg", "18f", 0.0047, 0.1386, 0.6623], ["Mg", "18f", 0.0639, 0.5652, 0.6702], ["In", "3a", 0, 0, 0], ["Ga", "18f", 0.0252, 0.2745, 0.3353]], "relaxed_in": "r²SCAN", "starting_structure": "a calculated one from the Alexandria database"}, "ground_state": {"method": "r²SCAN", "program": "dft", "energy_above_hull_meV_per_atom": 75, "magnetic_order": "none"}, "notes_on_the_results": {"notes": ["In 10²¹ V/m², Vzz comes out as −0.84 (asymmetry 0.00) at In. That isn't given as a value, since it changes much with the k-points.", "By Löwdin's projections, Ga's p orbital along the axis of Vzz holds 0.84 electrons, and the two across it 1.07 each on average. These counts move charge from anions to cations, so they compare only between sites with like neighbours, and to about 0.03 electron. In our tests such counts followed large changes of a gradient, but not always those of about 10%.", "At Mg1 and Mg2, a coarser mesh of k-points may change the gradient by up to a quarter, or by 0.04 × 10²¹ V/m² where it is small."]}, "run_times": {"this_property": ["r²SCAN single point with electric field gradients, 2 runs (19 atoms): 13 s (256 k-points) and 39 s (500 k-points) on 16 vCPUs (Intel Xeon).", "r²SCAN single point (19 atoms, 256 k-points): 27 s on 16 vCPUs (Intel Xeon).", "Together these used 21 vCPU-minutes."]}}